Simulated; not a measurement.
{"series": "Ions by the loss of X from MoO2ClX, in the gas", "what_changes": "the ligand X", "about": "These values are gathered from the members' own records, and the series may have further members that aren't given here. A pair of members is compared in the methods that have both. The methods disagree on it if two put it in opposite orders, each by more than any stated margin, and it's otherwise too close to tell if one is within that margin. Signs are counted likewise. A percentage is null where the mean size is within the margin. Agreement between methods doesn't show that they're right.", "quantities": [{"quantity": "the threshold at 0 K of dissociative attachment, with the electron on what is lost, in eV", "methods_and_checks": ["A threshold is the least energy that an electron has to bring for the parts at rest, with no barrier or resonance calculated, and a negative one means that the step gives out energy. Single points in PySCF, in a triple-zeta basis with diffuse functions (quadruple zeta for CCSD(T)), on ωB97X-D3(BJ) structures, with a shared spin–orbit shift and, unless the value is vertical, zero-point energy. A member may never have been made. Each ion has the lowest form that any start reached. Other isomers weren't searched for, and may lie lower. Thresholds of attachment aren't checked against measurements."], "members": [{"member": "e⁻ + MoO2HCl → MoO2Cl + H⁻ (X = H)", "ωB97M-V": 2.15, "PBE0-D3(BJ)": 2.28, "r²SCAN-D4": 2.29, "B2GP-PLYP-D3(BJ)": 2.48, "CCSD(T)": 2.26}, {"member": "e⁻ + MoO2MeCl → MoO2Cl + CH3⁻ (X = Me)", "ωB97M-V": 2.87, "PBE0-D3(BJ)": 3.02, "r²SCAN-D4": 3.03, "B2GP-PLYP-D3(BJ)": 3.09, "CCSD(T)": 2.92}, {"member": "e⁻ + MoO2EtCl → MoO2Cl + C2H5⁻ (X = Et)", "ωB97M-V": 3.03, "PBE0-D3(BJ)": 3.2, "r²SCAN-D4": 3.21, "B2GP-PLYP-D3(BJ)": 3.3, "CCSD(T)": 3.11}, {"member": "e⁻ + MoO2FCl → MoO2Cl + F⁻ (X = F)", "ωB97M-V": 2.15, "PBE0-D3(BJ)": 2.25, "r²SCAN-D4": 2.45, "B2GP-PLYP-D3(BJ)": 2.28, "CCSD(T)": 2.2}, {"member": "e⁻ + MoO2ClBr → MoO2Cl + Br⁻ (X = Br)", "ωB97M-V": 0.16, "PBE0-D3(BJ)": 0.35, "r²SCAN-D4": 0.46, "B2GP-PLYP-D3(BJ)": 0.57, "CCSD(T)": 0.31}, {"member": "e⁻ + MoO2ClI → MoO2Cl + I⁻ (X = I)", "ωB97M-V": -0.28, "PBE0-D3(BJ)": -0.07, "r²SCAN-D4": 0.02, "B2GP-PLYP-D3(BJ)": 0.24, "CCSD(T)": -0.09}, {"member": "e⁻ + MoO2Cl(NH2) → MoO2Cl + NH2⁻ (X = NH2, amido)", "ωB97M-V": 3.18, "PBE0-D3(BJ)": 3.35, "r²SCAN-D4": 3.39, "B2GP-PLYP-D3(BJ)": 3.38, "CCSD(T)": 3.2}, {"member": "e⁻ + MoO2Cl(NMe2) → MoO2Cl + NMe2⁻ (X = NMe2, dimethylamido)", "ωB97M-V": 3.08, "PBE0-D3(BJ)": 3.21, "r²SCAN-D4": 3.23, "B2GP-PLYP-D3(BJ)": 3.43, "CCSD(T)": 3.25}, {"member": "e⁻ + MoO2Cl(NEtMe) → MoO2Cl + NEtMe⁻ (X = NEtMe, ethylmethylamido)", "ωB97M-V": 2.97, "PBE0-D3(BJ)": 3.11, "r²SCAN-D4": 3.11, "B2GP-PLYP-D3(BJ)": 3.33}, {"member": "e⁻ + MoO2Cl(NEt2) → MoO2Cl + NEt2⁻ (X = NEt2, diethylamido)", "ωB97M-V": 2.89, "PBE0-D3(BJ)": 3.04, "r²SCAN-D4": 3.03, "B2GP-PLYP-D3(BJ)": 3.27}, {"member": "e⁻ + MoO2Cl(OH) → MoO2Cl + OH⁻ (X = OH, hydroxo)", "ωB97M-V": 2.79, "PBE0-D3(BJ)": 2.94, "r²SCAN-D4": 3.05, "B2GP-PLYP-D3(BJ)": 2.95, "CCSD(T)": 2.81}, {"member": "e⁻ + MoO2Cl(OMe) → MoO2Cl + OCH3⁻ (X = OMe, methoxo)", "ωB97M-V": 2.58, "PBE0-D3(BJ)": 2.68, "r²SCAN-D4": 2.79, "B2GP-PLYP-D3(BJ)": 2.85, "CCSD(T)": 2.7}, {"member": "e⁻ + MoO2Cl(OEt) → MoO2Cl + OEt⁻ (X = OEt, ethoxo)", "ωB97M-V": 2.51, "PBE0-D3(BJ)": 2.61, "r²SCAN-D4": 2.69, "B2GP-PLYP-D3(BJ)": 2.79, "CCSD(T)": 2.62}, {"member": "e⁻ + MoO2Cl(OiPr) → MoO2Cl + OiPr⁻ (X = OiPr, isopropoxo)", "ωB97M-V": 2.47, "PBE0-D3(BJ)": 2.59, "r²SCAN-D4": 2.65, "B2GP-PLYP-D3(BJ)": 2.76}, {"member": "e⁻ + MoO2Cl(OtBu) → MoO2Cl + OtBu⁻ (X = OtBu, tert-butoxo)", "ωB97M-V": 2.49, "PBE0-D3(BJ)": 2.61, "r²SCAN-D4": 2.67, "B2GP-PLYP-D3(BJ)": 2.79}], "agreement": {"margin": 0.05, "all methods": {"on_each_member's_sign": {"agree": 14, "disagree": 1}, "on_each_pair's_order": {"agree": 93, "disagree": 1, "too_close_to_tell": 11}}, "PBE0-D3(BJ) against ωB97M-V": {"on_each_member's_sign": {"agree": 15, "disagree": 0}, "on_each_pair's_order": {"agree": 99, "disagree": 0, "too_close_to_tell": 6}, "mean_difference": 0.142, "mean_absolute_difference_as_percent_of_the_mean_size": 6.0, "mean_absolute_difference_in_changes_between_members_as_percent_of_their_mean_size": 3.9}, "r²SCAN-D4 against ωB97M-V": {"on_each_member's_sign": {"agree": 14, "disagree": 0, "too_close_to_tell": 1}, "on_each_pair's_order": {"agree": 97, "disagree": 0, "too_close_to_tell": 8}, "mean_difference": 0.202, "mean_absolute_difference_as_percent_of_the_mean_size": 8.5, "mean_absolute_difference_in_changes_between_members_as_percent_of_their_mean_size": 6.8}, "B2GP-PLYP-D3(BJ) against ωB97M-V": {"on_each_member's_sign": {"agree": 14, "disagree": 1}, "on_each_pair's_order": {"agree": 95, "disagree": 0, "too_close_to_tell": 10}, "mean_difference": 0.298, "mean_absolute_difference_as_percent_of_the_mean_size": 12.6, "mean_absolute_difference_in_changes_between_members_as_percent_of_their_mean_size": 11.7}, "CCSD(T) against ωB97M-V": {"on_each_member's_sign": {"agree": 11, "disagree": 0}, "on_each_pair's_order": {"agree": 52, "disagree": 0, "too_close_to_tell": 3}, "mean_difference": 0.0973, "mean_absolute_difference_as_percent_of_the_mean_size": 4.3, "mean_absolute_difference_in_changes_between_members_as_percent_of_their_mean_size": 5.8}}}, {"quantity": "the threshold at 0 K of dissociative ionisation, in eV", "methods_and_checks": ["A threshold is the least energy that an electron has to bring for the parts at rest, with no barrier or resonance calculated, and a negative one means that the step gives out energy. Single points in PySCF, in a triple-zeta basis with diffuse functions (quadruple zeta for CCSD(T)), on ωB97X-D3(BJ) structures, with a shared spin–orbit shift and, unless the value is vertical, zero-point energy. A member may never have been made. Each ion has the lowest form that any start reached. Other isomers weren't searched for, and may lie lower. The check that follows covers only the members that are marked as within it. On 16 measured thresholds of dissociative ionisation (of halomethanes, three hydrides and three carbonyls), ωB97M-V is off by a mean of 0.25 eV (2.1%), which passes the limit of 3% that was set beforehand, as do its trends."], "members": [{"member": "e⁻ + MoO2HCl → MoO2Cl⁺ + H + 2 e⁻ (X = H)", "ωB97M-V": 12.35, "PBE0-D3(BJ)": 12.21, "r²SCAN-D4": 12.19, "B2GP-PLYP-D3(BJ)": 12.05, "CCSD(T)": 12.27}, {"member": "e⁻ + MoO2MeCl → MoO2Cl⁺ + CH3 + 2 e⁻ (X = Me)", "ωB97M-V": 12.36, "PBE0-D3(BJ)": 12.3, "r²SCAN-D4": 12.13, "B2GP-PLYP-D3(BJ)": 12.11, "CCSD(T)": 12.26}, {"member": "e⁻ + MoO2EtCl → MoO2Cl⁺ + C2H5 + 2 e⁻ (X = Et)", "ωB97M-V": 12.22, "PBE0-D3(BJ)": 12.16, "r²SCAN-D4": 12.0, "B2GP-PLYP-D3(BJ)": 12.03, "CCSD(T)": 12.17}, {"member": "e⁻ + MoO2FCl → MoO2Cl⁺ + F + 2 e⁻ (X = F)", "ωB97M-V": 14.91, "PBE0-D3(BJ)": 14.82, "r²SCAN-D4": 14.96, "B2GP-PLYP-D3(BJ)": 14.7, "CCSD(T)": 14.83}, {"member": "e⁻ + MoO2ClBr → MoO2Cl⁺ + Br + 2 e⁻ (X = Br)", "ωB97M-V": 12.83, "PBE0-D3(BJ)": 12.96, "r²SCAN-D4": 13.01, "B2GP-PLYP-D3(BJ)": 12.87, "CCSD(T)": 12.86}, {"member": "e⁻ + MoO2ClI → MoO2Cl⁺ + I + 2 e⁻ (X = I)", "ωB97M-V": 12.07, "PBE0-D3(BJ)": 12.25, "r²SCAN-D4": 12.25, "B2GP-PLYP-D3(BJ)": 12.22, "CCSD(T)": 12.14}, {"member": "e⁻ + MoO2Cl(NH2) → MoO2Cl⁺ + NH2 + 2 e⁻ (X = NH2, amido)", "ωB97M-V": 13.29, "PBE0-D3(BJ)": 13.24, "r²SCAN-D4": 13.15, "B2GP-PLYP-D3(BJ)": 13.09, "CCSD(T)": 13.21}, {"member": "e⁻ + MoO2Cl(NMe2) → MoO2Cl⁺ + NMe2 + 2 e⁻ (X = NMe2, dimethylamido)", "ωB97M-V": 12.98, "PBE0-D3(BJ)": 12.96, "r²SCAN-D4": 12.85, "B2GP-PLYP-D3(BJ)": 12.95, "CCSD(T)": 13.06}, {"member": "e⁻ + MoO2Cl(NEtMe) → MoO2Cl⁺ + NEtMe + 2 e⁻ (X = NEtMe, ethylmethylamido)", "ωB97M-V": 12.97, "PBE0-D3(BJ)": 12.95, "r²SCAN-D4": 12.84, "B2GP-PLYP-D3(BJ)": 12.96}, {"member": "e⁻ + MoO2Cl(NEt2) → MoO2Cl⁺ + NEt2 + 2 e⁻ (X = NEt2, diethylamido)", "ωB97M-V": 12.99, "PBE0-D3(BJ)": 12.97, "r²SCAN-D4": 12.85, "B2GP-PLYP-D3(BJ)": 13.01}, {"member": "e⁻ + MoO2Cl(OH) → MoO2Cl⁺ + OH + 2 e⁻ (X = OH, hydroxo)", "ωB97M-V": 13.93, "PBE0-D3(BJ)": 13.86, "r²SCAN-D4": 13.89, "B2GP-PLYP-D3(BJ)": 13.75, "CCSD(T)": 13.88}, {"member": "e⁻ + MoO2Cl(OMe) → MoO2Cl⁺ + OCH3 + 2 e⁻ (X = OMe, methoxo)", "ωB97M-V": 13.48, "PBE0-D3(BJ)": 13.4, "r²SCAN-D4": 13.4, "B2GP-PLYP-D3(BJ)": 13.42, "CCSD(T)": 13.53}, {"member": "e⁻ + MoO2Cl(OEt) → MoO2Cl⁺ + OEt + 2 e⁻ (X = OEt, ethoxo)", "note": "OEt keeps 1 imaginary mode, of up to 64i cm⁻¹, which pushing the atoms that way didn't remove.", "ωB97M-V": 13.49, "PBE0-D3(BJ)": 13.41, "r²SCAN-D4": 13.41, "B2GP-PLYP-D3(BJ)": 13.46, "CCSD(T)": 13.57}, {"member": "e⁻ + MoO2Cl(OiPr) → MoO2Cl⁺ + OiPr + 2 e⁻ (X = OiPr, isopropoxo)", "ωB97M-V": 13.63, "PBE0-D3(BJ)": 13.56, "r²SCAN-D4": 13.55, "B2GP-PLYP-D3(BJ)": 13.6}, {"member": "e⁻ + MoO2Cl(OtBu) → MoO2Cl⁺ + OtBu + 2 e⁻ (X = OtBu, tert-butoxo)", "ωB97M-V": 13.7, "PBE0-D3(BJ)": 13.62, "r²SCAN-D4": 13.61, "B2GP-PLYP-D3(BJ)": 13.68}], "agreement": {"margin": 0.05, "all methods": {"on_each_member's_sign": {"agree": 15, "disagree": 0}, "on_each_pair's_order": {"agree": 93, "disagree": 7, "too_close_to_tell": 5}}, "PBE0-D3(BJ) against ωB97M-V": {"on_each_member's_sign": {"agree": 15, "disagree": 0}, "on_each_pair's_order": {"agree": 93, "disagree": 1, "too_close_to_tell": 11}, "mean_difference": -0.0353, "mean_absolute_difference_as_percent_of_the_mean_size": 0.6, "mean_absolute_difference_in_changes_between_members_as_percent_of_their_mean_size": 9.6}, "r²SCAN-D4 against ωB97M-V": {"on_each_member's_sign": {"agree": 15, "disagree": 0}, "on_each_pair's_order": {"agree": 94, "disagree": 6, "too_close_to_tell": 5}, "mean_difference": -0.074, "mean_absolute_difference_as_percent_of_the_mean_size": 1.0, "mean_absolute_difference_in_changes_between_members_as_percent_of_their_mean_size": 15.6}, "B2GP-PLYP-D3(BJ) against ωB97M-V": {"on_each_member's_sign": {"agree": 15, "disagree": 0}, "on_each_pair's_order": {"agree": 96, "disagree": 3, "too_close_to_tell": 6}, "mean_difference": -0.0867, "mean_absolute_difference_as_percent_of_the_mean_size": 0.9, "mean_absolute_difference_in_changes_between_members_as_percent_of_their_mean_size": 16.9}, "CCSD(T) against ωB97M-V": {"on_each_member's_sign": {"agree": 11, "disagree": 0}, "on_each_pair's_order": {"agree": 52, "disagree": 0, "too_close_to_tell": 3}, "mean_difference": -0.0118, "mean_absolute_difference_as_percent_of_the_mean_size": 0.5, "mean_absolute_difference_in_changes_between_members_as_percent_of_their_mean_size": 8.6}}}, {"quantity": "the threshold at 0 K of dissociative attachment, with the electron on what remains, in eV", "methods_and_checks": ["A threshold is the least energy that an electron has to bring for the parts at rest, with no barrier or resonance calculated, and a negative one means that the step gives out energy. Single points in PySCF, in a triple-zeta basis with diffuse functions (quadruple zeta for CCSD(T)), on ωB97X-D3(BJ) structures, with a shared spin–orbit shift and, unless the value is vertical, zero-point energy. A member may never have been made. Each ion has the lowest form that any start reached. Other isomers weren't searched for, and may lie lower. Thresholds of attachment aren't checked against measurements."], "members": [{"member": "e⁻ + MoO2HCl → MoO2Cl⁻ + H (X = H)", "note": "The singlet of MoO2Cl⁻ lies too close to its triplet to be sure of its spin.", "ωB97M-V": 0.35, "PBE0-D3(BJ)": 0.38, "r²SCAN-D4": 0.64, "B2GP-PLYP-D3(BJ)": 0.7, "CCSD(T)": 0.57}, {"member": "e⁻ + MoO2MeCl → MoO2Cl⁻ + CH3 (X = Me)", "note": "The singlet of MoO2Cl⁻ lies too close to its triplet to be sure of its spin.", "ωB97M-V": 0.35, "PBE0-D3(BJ)": 0.47, "r²SCAN-D4": 0.58, "B2GP-PLYP-D3(BJ)": 0.76, "CCSD(T)": 0.57}, {"member": "e⁻ + MoO2EtCl → MoO2Cl⁻ + C2H5 (X = Et)", "note": "The singlet of MoO2Cl⁻ lies too close to its triplet to be sure of its spin.", "ωB97M-V": 0.22, "PBE0-D3(BJ)": 0.34, "r²SCAN-D4": 0.44, "B2GP-PLYP-D3(BJ)": 0.68, "CCSD(T)": 0.48}, {"member": "e⁻ + MoO2FCl → MoO2Cl⁻ + F (X = F)", "note": "The singlet of MoO2Cl⁻ lies too close to its triplet to be sure of its spin.", "ωB97M-V": 2.91, "PBE0-D3(BJ)": 3.0, "r²SCAN-D4": 3.41, "B2GP-PLYP-D3(BJ)": 3.36, "CCSD(T)": 3.14}, {"member": "e⁻ + MoO2ClBr → MoO2Cl⁻ + Br (X = Br)", "note": "The singlet of MoO2Cl⁻ lies too close to its triplet to be sure of its spin.", "ωB97M-V": 0.83, "PBE0-D3(BJ)": 1.13, "r²SCAN-D4": 1.46, "B2GP-PLYP-D3(BJ)": 1.52, "CCSD(T)": 1.17}, {"member": "e⁻ + MoO2ClI → MoO2Cl⁻ + I (X = I)", "note": "ωB97M-V is 0.37 eV from CCSD(T) for this value, so the main value is unsure. The singlet of MoO2Cl⁻ lies too close to its triplet to be sure of its spin.", "ωB97M-V": 0.07, "PBE0-D3(BJ)": 0.43, "r²SCAN-D4": 0.7, "B2GP-PLYP-D3(BJ)": 0.87, "CCSD(T)": 0.44}, {"member": "e⁻ + MoO2Cl(NH2) → MoO2Cl⁻ + NH2 (X = NH2, amido)", "note": "The singlet of MoO2Cl⁻ lies too close to its triplet to be sure of its spin.", "ωB97M-V": 1.28, "PBE0-D3(BJ)": 1.41, "r²SCAN-D4": 1.6, "B2GP-PLYP-D3(BJ)": 1.75, "CCSD(T)": 1.52}, {"member": "e⁻ + MoO2Cl(NMe2) → MoO2Cl⁻ + NMe2 (X = NMe2, dimethylamido)", "note": "ωB97M-V is 0.39 eV from CCSD(T) for this value, so the main value is unsure. The singlet of MoO2Cl⁻ lies too close to its triplet to be sure of its spin.", "ωB97M-V": 0.97, "PBE0-D3(BJ)": 1.13, "r²SCAN-D4": 1.3, "B2GP-PLYP-D3(BJ)": 1.61, "CCSD(T)": 1.36}, {"member": "e⁻ + MoO2Cl(NEtMe) → MoO2Cl⁻ + NEtMe (X = NEtMe, ethylmethylamido)", "note": "The singlet of MoO2Cl⁻ lies too close to its triplet to be sure of its spin.", "ωB97M-V": 0.97, "PBE0-D3(BJ)": 1.13, "r²SCAN-D4": 1.29, "B2GP-PLYP-D3(BJ)": 1.62}, {"member": "e⁻ + MoO2Cl(NEt2) → MoO2Cl⁻ + NEt2 (X = NEt2, diethylamido)", "note": "The singlet of MoO2Cl⁻ lies too close to its triplet to be sure of its spin.", "ωB97M-V": 0.99, "PBE0-D3(BJ)": 1.15, "r²SCAN-D4": 1.3, "B2GP-PLYP-D3(BJ)": 1.66}, {"member": "e⁻ + MoO2Cl(OH) → MoO2Cl⁻ + OH (X = OH, hydroxo)", "note": "The singlet of MoO2Cl⁻ lies too close to its triplet to be sure of its spin.", "ωB97M-V": 1.93, "PBE0-D3(BJ)": 2.04, "r²SCAN-D4": 2.34, "B2GP-PLYP-D3(BJ)": 2.4, "CCSD(T)": 2.19}, {"member": "e⁻ + MoO2Cl(OMe) → MoO2Cl⁻ + OCH3 (X = OMe, methoxo)", "note": "ωB97M-V is 0.37 eV from CCSD(T) for this value, so the main value is unsure. The singlet of MoO2Cl⁻ lies too close to its triplet to be sure of its spin.", "ωB97M-V": 1.48, "PBE0-D3(BJ)": 1.58, "r²SCAN-D4": 1.85, "B2GP-PLYP-D3(BJ)": 2.07, "CCSD(T)": 1.84}, {"member": "e⁻ + MoO2Cl(OEt) → MoO2Cl⁻ + OEt (X = OEt, ethoxo)", "note": "ωB97M-V is 0.39 eV from CCSD(T) for this value, so the main value is unsure. The singlet of MoO2Cl⁻ lies too close to its triplet to be sure of its spin. Its own record has more doubts.", "ωB97M-V": 1.49, "PBE0-D3(BJ)": 1.59, "r²SCAN-D4": 1.86, "B2GP-PLYP-D3(BJ)": 2.11, "CCSD(T)": 1.88}, {"member": "e⁻ + MoO2Cl(OiPr) → MoO2Cl⁻ + OiPr (X = OiPr, isopropoxo)", "note": "The singlet of MoO2Cl⁻ lies too close to its triplet to be sure of its spin.", "ωB97M-V": 1.63, "PBE0-D3(BJ)": 1.74, "r²SCAN-D4": 2.0, "B2GP-PLYP-D3(BJ)": 2.25}, {"member": "e⁻ + MoO2Cl(OtBu) → MoO2Cl⁻ + OtBu (X = OtBu, tert-butoxo)", "note": "The singlet of MoO2Cl⁻ lies too close to its triplet to be sure of its spin.", "ωB97M-V": 1.69, "PBE0-D3(BJ)": 1.8, "r²SCAN-D4": 2.06, "B2GP-PLYP-D3(BJ)": 2.34}], "agreement": {"margin": 0.05, "all methods": {"on_each_member's_sign": {"agree": 15, "disagree": 0}, "on_each_pair's_order": {"agree": 93, "disagree": 7, "too_close_to_tell": 5}}, "PBE0-D3(BJ) against ωB97M-V": {"on_each_member's_sign": {"agree": 15, "disagree": 0}, "on_each_pair's_order": {"agree": 93, "disagree": 1, "too_close_to_tell": 11}, "mean_difference": 0.144, "mean_absolute_difference_as_percent_of_the_mean_size": 12.6, "mean_absolute_difference_in_changes_between_members_as_percent_of_their_mean_size": 9.5}, "r²SCAN-D4 against ωB97M-V": {"on_each_member's_sign": {"agree": 15, "disagree": 0}, "on_each_pair's_order": {"agree": 94, "disagree": 6, "too_close_to_tell": 5}, "mean_difference": 0.378, "mean_absolute_difference_as_percent_of_the_mean_size": 33.0, "mean_absolute_difference_in_changes_between_members_as_percent_of_their_mean_size": 15.5}, "B2GP-PLYP-D3(BJ) against ωB97M-V": {"on_each_member's_sign": {"agree": 15, "disagree": 0}, "on_each_pair's_order": {"agree": 96, "disagree": 3, "too_close_to_tell": 6}, "mean_difference": 0.569, "mean_absolute_difference_as_percent_of_the_mean_size": 49.8, "mean_absolute_difference_in_changes_between_members_as_percent_of_their_mean_size": 16.8}, "CCSD(T) against ωB97M-V": {"on_each_member's_sign": {"agree": 11, "disagree": 0}, "on_each_pair's_order": {"agree": 52, "disagree": 0, "too_close_to_tell": 3}, "mean_difference": 0.298, "mean_absolute_difference_as_percent_of_the_mean_size": 27.6, "mean_absolute_difference_in_changes_between_members_as_percent_of_their_mean_size": 8.4}}}]}